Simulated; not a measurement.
{"formula": "Pd5Pt5Cu2", "space_group": "C2/m", "property": "optical response and colour of a metal", "method": {"name": "r²SCAN", "program": "our DFT code", "known_error": "In our tests on 21 metals, its reflectance near 633 nm missed the measured one by 4 percentage points in the median, but by 19 to 28 in copper, TiN and AuAl₂, and in an earlier test by 38 in VN."}, "notes": ["The spectrum is that of independent particles, without local fields or spin–orbit coupling. The free electrons' damping isn't calculated, but taken as 0.1 eV. The transitions between bands are smeared by 0.1 eV, and their lifetimes, which would smooth peaks and dips, are left out.", "A reflectance is a flat surface's at normal incidence, and the colour is that of its mirror reflection in daylight. They and ε are means over polarisations. The film is free-standing and has that mean ε, and the sunlight is AM1.5G. The sphere is far smaller than the wavelength, and a value for a range is a mean over photon energy.", "The lowest plasmon is taken as the first energy at which ε₁ rises through zero with an ε₂ under 2, or under 5 if that zero is sharp."], "values": {"unscreened_plasma_energy_of_free_electrons_eV": 4.73, "least_unscreened_plasma_energy_over_polarisations_eV": 3.92, "polarisation_of_plasmon_and_onset": "in the direction in which the crystal conducts best", "lowest_plasmon_eV": null, "interband_onset_eV": null, "reflectance_percent": {"450 nm": 67, "550 nm": 72, "633 nm": 75, "650 nm": 75}, "permittivity_at_633_nm": {"ε1": -20, "ε2": 21}, "interband_ε2": {"0.5 eV": 165, "0.75 eV": 90, "1 eV": 57, "1.25 eV": 41, "1.5 eV": 31, "2 eV": 20, "3 eV": 11, "5 eV": 4.5}, "plasmonic_quality_−ε1/ε2_at_633_nm": 0.95, "colour_CIELAB": {"L*": 88, "a*": 0, "b*": 4, "C*": 4}, "sunlight_absorbed_by_an_opaque_piece_percent": 24, "daylight_through_a_10_nm_film_percent": 21, "width_of_hyperbolic_range_eV": 0.0, "absorption_of_a_small_sphere_in_water_um2_per_um3": {"400 to 700 nm": 14, "700 to 1350 nm": 2.4}, "mean_interband_ε2_from_800_to_2500_nm": 68}, "structure": {"cell": {"a": 11.662, "b": 3.867, "c": 8.657, "beta": 116.63}, "sites": [["Pd", "2a", 0, 0, 0], ["Pd", "4i", 0.0789, 0, 0.7498], ["Pd", "4i", 0.1683, 0, 0.501], ["Pt", "2d", 0, 0.5, 0.5], ["Pt", "4i", 0.2458, 0, 0.249], ["Pt", "4i", 0.3349, 0, 0.9988], ["Cu", "4i", 0.4168, 0, 0.75]], "relaxed_in": "r²SCAN", "starting_structure": "a calculated one from the Alexandria database"}, "ground_state": {"method": "r²SCAN", "program": "our DFT code", "energy_above_hull_meV_per_atom": 22, "magnetic_order": "none"}, "repeats": [{"of": "a metal's optical spectrum", "report": ["Where the record gives no value, any figure that this repeat has for it isn't a value either.", "Optical spectrum by independent particles, in VASP with r²SCAN, on the structure that r²SCAN relaxed in our DFT code, without local fields or spin–orbit coupling. It takes from our DFT code what the highest bands add to ε₁. The free electrons' damping isn't calculated, but taken as 0.1 eV. VASP smears the transitions by 0.25 eV, against 0.1 in our DFT code, so more of the lowest ones' absorption can show at 0.5 eV.", "The free electrons' plasma energy is 4.85 eV (5.4 along b, 5.1 along a and 4.0 perpendicular to the ab plane). The plasmon is given for light polarised in the direction in which the crystal conducts best. That polarisation's ε₁ first rises through zero at 7.30 eV, but with an ε₂ of 3.0 that is too damped to count as a plasmon. With such a loss a zero counts only if its width is under a fifth of its energy, and this one's width is 5.71 eV. That polarisation has no plasmon up to 24 eV.", "The transitions between bands give a mean ε₂ of 214 at 0.5 eV, 59 at 1 eV, 20 at 2 eV, 12 at 3 eV and 4.6 at 5 eV. For light polarised in the direction in which the crystal conducts best, their ε₂ is already over 1 at 0.3 eV, the lowest energy that is looked at, so no onset is given.", "At 633 nm (1.96 eV) the mean ε is −20 + 21i, so that −ε₁/ε₂ is 0.95, and a flat surface reflects 75%, as a mean over polarisations. With the polarisation, the reflectance runs from 74 to 76%, a contrast of 2 points.", "It reflects 65% at 450 nm, 74% at 550 nm and 76% at 650 nm. In daylight that is a lightness L* of 89, with a* = −1 (red is positive and green negative) and b* = 6 (yellow is positive and blue negative), for a chroma of 6.", "An opaque piece absorbs 23% of sunlight (AM1.5G), and a free film 10 nm thick, with its ε averaged over directions, would pass 20% of daylight.", "A sphere of it in water, far smaller than the wavelength, has a cross-section for absorption, in μm² for each μm³, of 13 from 400 to 700 nm and 2.4 from 700 to 1350 nm, as means over photon energy. It has no strong, clear peak between 0.5 and 5 eV, but rises to 112 by 5 eV. The sphere's plasmon needs ε₁ near −3.5 and a small ε₂.", "From 800 to 2500 nm the transitions between bands give a mean ε₂ of 75. Within that range their ε₂ is 214 at 0.5 eV, 99 at 0.75 eV, 59 at 1 eV, 41 at 1.25 eV and 31 at 1.5 eV.", "From 7.30 eV to 7.48 eV, ε₁ is negative for one polarisation and positive for another. But to count as hyperbolic it has to be larger in size than ε₂ in both, and no such range is 0.05 eV wide. Within that stretch it comes nearest at 7.40 eV, where ε is −0.10 + 3.0i along c and 0.09 + 3.0i along b.", "These values are from the mean of the spectra on several k-meshes, whose plasma energies are 4.7, 4.8 and 5.0 eV."]}], "notes_on_the_results": {"notes": ["The free electrons' plasma energy is 4.73 eV (5.1 along b, 5.1 at 9° from a and 3.9 nearly perpendicular to the ab plane). The plasmon is given for light polarised in the direction in which the crystal conducts best. That polarisation's ε₁ first rises through zero at 7.37 eV, but with an ε₂ of 2.9 that is too damped to count as a plasmon. With such a loss a zero counts only if its width is under a fifth of its energy, and this one's width is 4.79 eV. That polarisation has no plasmon up to 24 eV.", "For light polarised in the direction in which the crystal conducts best, the ε₂ of the transitions between bands is already over 1 at 0.3 eV, the lowest energy that is looked at, so no onset is given.", "At 633 nm, depending on the polarisation, the reflectance runs from 73 to 76%, a contrast of 3 points.", "The absorption of a small sphere of it in water has no strong, clear peak between 0.5 and 5 eV, but rises to 113 μm² per μm³ by 5 eV. The sphere's plasmon needs ε₁ near −3.5 and a small ε₂.", "From 7.35 eV to 7.49 eV, ε₁ is negative for one polarisation and positive for another. But to count as hyperbolic it has to be larger in size than ε₂ in both, and no such range is 0.05 eV wide. Within that stretch it comes nearest at 7.42 eV, where ε is −0.09 + 2.9i at 7° from c and 0.08 + 2.9i nearly perpendicular to the bc plane.", "The remaining notes are on the crystal's structure and ground state.", "Another structure of this formula, one from Alexandria in space group C2/m too but with its atoms arranged differently, lies 6 meV per atom below the crystal."]}, "run_times": {"this_property": ["Our DFT code, r²SCAN single point with independent-particle optics (12 atoms, 400 k-points, 216 bands, k·p interpolation between the k-points): 3.5 min on 16 vCPUs (AMD EPYC)."]}}